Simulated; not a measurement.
{"material": "amorphous Si₄O₅N₂", "defect": "interstitial C", "method": "These results are calculated by density functional theory, in the hybrid HSE06 unless a key names another functional. The film is modelled by 6 periodic cells, with no surface, which were chosen from 32 for a low energy, a wide gap and few dangling bonds. First learned NEP potentials quenched them from the melt at about 4 K/ps and a chosen density, with springs against gas molecules, and the learned PET-MAD-S 1.6 annealed those. r²SCAN then aged each by keeping whichever of over 100 local disturbances lowered it, and r²SCAN+rVV10 relaxed it to zero stress. Plain r²SCAN then relaxed its atoms once more. Each site is a random hollow of a cell. The film only relaxes about the defect, and isn't melted or annealed with it, so an impurity that was there during growth may be bonded otherwise. The search can move the defect by a bond or more, and to another place at each charge. Our plane-wave PAW DFT code relaxed each charge at fixed volume and spin, first in r²SCAN (500 eV) from distorted starts and from the neighbouring charges' structures, and then in HSE06 (450 eV) from the best of those, at the k-point (¼, ¼, ¼), with Γ too for the band edges. Spin–orbit coupling and zero-point motion are left out. Charged cells have Kumagai and Oba's correction, and vertical levels that of Gake et al., both in our own code, with the film's dielectric constants from perturbation theory in r²SCAN, at Γ in one to three of its cells.", "known_error": "In our tests, mostly on vacancies, H and main-group guests in oxides and nitrides, a site's thermodynamic level in HSE06 moved by 0.05 eV in VASP at the same structures (root mean square), by 0.2 in a cell four times as large, and by 0.2 with 60% more starts, which moved a mean of six sites by 0.1. Most hardly moved, and a few by 1 eV or more. Those starts moved HSE06's vertical levels by 0.4 eV, and formation energies in both HSE06 and r²SCAN by 0.2, apart from two sites in Si₃N₄. Where we compared them, HSE06's gaps of such cells lay from about 1.5 eV under measured ones (SiO₂ and AlN) to about 1 over (Nb₂O₅), so whether a level near an edge is in a real film's gap isn't settled.", "check_against_measurements": "We found no measured level of an identified defect in an amorphous nitride. In HSE06, eleven vertical levels in amorphous oxides were 0.9 eV from measured absorption, photoemission and detrapping energies (root mean square), which misses our bar of 0.6, though an absorption also has the attraction that these leave out. The error in a change was 1.2 eV, against 2.1 for predicting none. HSE06's thermodynamic levels in two silicate glasses failed against redox potentials in melts: under 80% of pairs were in order, and changes were worse than predicting none. A melt compensates each charge and these cells don't, and the errors follow the defect's charge, by about 1 eV for each unit.", "warnings": ["Some of these results are doubtful; see the notes after them."], "definitions": "A level is the Fermi level at which two relaxed charges are equal in energy, whatever barrier lies between them. A vertical level keeps the atoms of its first charge, and has no attraction between electron and hole. Each method's edges are its own highest filled and lowest empty levels of the same cell with nothing added. They can be tail states, and they and the film's own traps can lie on the miscoordinated atoms that a fast quench leaves. U is the level at which a charge gains an electron less that at which it loses one. It is given only at sites where every carrier is on or beside the defect, and the spin on the C changes in both steps with no bond between anions made or broken, so its mean needn't be the difference of the mean levels. A carrier counts as spread if under about half of it lies in a sphere of 15 atoms' volume. So small a cell can't hold a shallow, hydrogen-like state. A state with no unpaired electron is spin-restricted. Each method has its own state of each charge, which is the lowest that it found, except that one with a spread carrier has to be 0.7 eV lower to count, and one with a carrier trapped elsewhere 0.5 eV. Charges that weren't tried can be lower, as the film itself can trap further carriers. A bond is any contact within 0.45 Å of the covalent radii's sum that no third atom bridges at over 80°. Formation energies have the Fermi level at the method's own valence edge, and exchange atoms with graphite. They leave out what the glass itself gained, where undoing the defect shows a gain. If the C held all the change, its formal valence would be the charge. An atom's spin or share is that in its Voronoi cell.", "charges_tried": ["+2", "+1", "0", "−1", "−2"], "charges_left_out_as_too_large_for_the_cell": ["+4", "+3", "−3", "−4"], "site": "1 of 6", "place_angstrom": [8.42, 4.46, 0.5], "the_host_cells_atoms_by_number_of_bonds_in_r2scan": {"N": {"3": 20}, "O": {"2": 50}, "Si": {"4": 40}}, "structure_before_relaxing_made_from_the_r2scan_host": {"lattice_angstrom": [[11.574, -0.04, 0.203], [-0.044, 11.236, -0.075], [0.204, -0.074, 11.599]], "positions_angstrom": {"N1": [2.67, 6.9, 1.96], "N2": [1.54, 3.91, 9.04], "N3": [3.67, 4.65, 10.01], "N4": [10.98, 0.37, 2.3], "N5": [0.62, 5.3, 3.11], "N6": [0.27, 7.25, 7.81], "N7": [1.15, 5.14, 0.28], "N8": [6.5, 8.74, 4.16], "N9": [10.29, 5.96, 1.54], "N10": [2.75, 3.07, 4.61], "N11": [1.92, 1.65, 2.44], "N12": [7.87, 10.14, 11.27], "N13": [1.7, 2.28, 6.72], "N14": [1.36, 7.11, 5.52], "N15": [8.42, 1.54, 7.54], "N16": [3.26, 4.47, 2.18], "N17": [1.49, 9.8, 2.0], "N18": [11.43, 2.34, 4.51], "N19": [8.1, 7.32, 2.9], "N20": [2.43, 0.16, 0.03], "O21": [5.03, 6.6, 9.18], "O22": [5.14, 10.23, 11.0], "O23": [9.09, 9.21, 4.62], "O24": [10.49, 8.68, 2.41], "O25": [7.11, 7.86, 7.9], "O26": [2.79, 9.64, 9.6], "O27": [0.71, 4.52, 5.67], "O28": [4.56, 1.7, 6.12], "O29": [4.95, 10.43, 5.58], "O30": [8.1, 6.98, 5.73], "O31": [11.71, 1.29, 11.48], "O32": [6.52, 8.1, 10.41], "O33": [8.93, 1.25, 0.52], "O34": [4.67, 2.24, 2.72], "O35": [6.33, 2.94, 8.44], "O36": [5.36, 6.6, 2.75], "O37": [9.65, 4.29, 3.81], "O38": [0.66, 7.75, 0.39], "O39": [8.67, 1.97, 4.79], "O40": [6.57, 4.82, 10.17], "O41": [9.39, 6.57, 8.12], "O42": [7.19, 5.27, 7.56], "O43": [3.96, 11.08, 2.03], "O44": [6.07, 8.76, 1.37], "O45": [10.72, 8.95, 6.55], "O46": [6.19, 0.11, 3.42], "O47": [8.95, 7.99, 0.44], "O48": [11.11, 3.14, 2.02], "O49": [4.96, 9.07, 8.33], "O50": [9.83, 3.55, 6.44], "O51": [6.29, 0.99, 0.99], "O52": [2.81, 6.11, 7.8], "O53": [3.79, 3.86, 7.25], "O54": [8.78, 3.76, 8.95], "O55": [-0.03, 10.13, 4.14], "O56": [10.63, 6.48, 5.3], "O57": [3.46, 11.07, 7.55], "O58": [9.87, 8.58, 9.67], "O59": [10.29, 10.28, -0.01], "O60": [2.61, 8.63, 7.2], "O61": [1.62, 1.22, 9.22], "O62": [2.36, 2.65, 11.34], "O63": [7.38, 11.01, 5.55], "O64": [10.97, 2.32, 8.45], "O65": [6.02, 0.39, 7.92], "O66": [7.38, 1.24, 10.1], "O67": [10.99, 6.29, 10.4], "O68": [3.18, 8.76, 0.27], "O69": [9.99, 0.11, 6.04], "O70": [4.81, 6.0, 0.34], "Si71": [4.82, 0.29, 6.83], "Si72": [9.46, 7.47, 1.89], "Si73": [10.55, 7.19, 9.12], "Si74": [10.32, 9.93, 5.36], "Si75": [7.99, 6.66, 7.31], "Si76": [7.72, 0.6, 11.55], "Si77": [11.48, 6.28, 0.26], "Si78": [3.31, 2.71, 6.21], "Si79": [10.71, 4.64, 2.61], "Si80": [1.83, 5.39, 1.9], "Si81": [1.97, 8.3, 1.23], "Si82": [9.33, 9.21, 11.08], "Si83": [0.55, 5.83, 4.74], "Si84": [7.03, 1.47, 8.54], "Si85": [4.16, 6.0, 1.83], "Si86": [5.09, 5.49, 10.39], "Si87": [9.56, 2.81, 7.87], "Si88": [7.22, 4.23, 8.8], "Si89": [0.19, 1.89, 2.67], "Si90": [10.39, 0.54, 0.69], "Si91": [3.44, 9.58, 8.15], "Si92": [3.52, 10.02, 10.98], "Si93": [2.18, 4.1, 10.68], "Si94": [6.43, 7.84, 2.67], "Si95": [6.4, 9.29, 11.47], "Si96": [2.42, 0.09, 1.76], "Si97": [11.45, 9.98, 2.73], "Si98": [1.88, 7.21, 7.16], "Si99": [5.89, 7.92, 8.93], "Si100": [1.03, 2.44, 8.3], "Si101": [5.31, 0.81, 2.28], "Si102": [11.34, 7.48, 6.39], "Si103": [2.99, 4.64, 8.42], "Si104": [8.55, 0.85, 5.99], "Si105": [1.13, 3.0, 5.26], "Si106": [1.7, 1.26, 10.84], "Si107": [8.04, 8.01, 4.49], "Si108": [6.23, 10.35, 4.61], "Si109": [3.19, 2.88, 2.95], "Si110": [9.87, 3.07, 4.88], "C111": [8.42, 4.46, 0.5]}}, "gap_in_hse06_ev": 5.95, "gap_in_r2scan_ev": 4.99, "levels": [{"charges": "+2/+1", "above_valence_edge_in_hse06_ev": 0.51, "below_conduction_edge_in_hse06_ev": 5.44, "above_valence_edge_in_r2scan_ev": -0.18, "notes_on_hse06": ["Here the spin changes on the atoms beside the C, and hardly on the C itself."]}, {"charges": "+1/0", "above_valence_edge_in_hse06_ev": 1.9, "below_conduction_edge_in_hse06_ev": 4.04, "above_valence_edge_in_r2scan_ev": 1.34, "notes_on_hse06": ["Here the spin changes on the atoms beside the C, and hardly on the C itself."]}, {"charges": "0/−1", "above_valence_edge_in_hse06_ev": 4.46, "below_conduction_edge_in_hse06_ev": 1.49, "above_valence_edge_in_r2scan_ev": 3.71}, {"charges": "−1/−2", "above_valence_edge_in_hse06_ev": 4.95, "below_conduction_edge_in_hse06_ev": 1.0, "above_valence_edge_in_r2scan_ev": 4.36}], "vertical_levels": [{"from_charge": "+2", "to_charge": "+1", "above_valence_edge_in_hse06_ev": 3.41, "below_conduction_edge_in_hse06_ev": 2.54}, {"from_charge": "+1", "to_charge": "+2", "above_valence_edge_in_hse06_ev": -1.22, "below_conduction_edge_in_hse06_ev": 7.17, "notes_on_hse06": ["Here it lies within the valence band."]}, {"from_charge": "+1", "to_charge": "0", "above_valence_edge_in_hse06_ev": 3.07, "below_conduction_edge_in_hse06_ev": 2.88}, {"from_charge": "0", "to_charge": "+1", "above_valence_edge_in_hse06_ev": 0.75, "below_conduction_edge_in_hse06_ev": 5.2}, {"from_charge": "0", "to_charge": "−1", "above_valence_edge_in_hse06_ev": 5.7, "below_conduction_edge_in_hse06_ev": 0.25}, {"from_charge": "−1", "to_charge": "0", "above_valence_edge_in_hse06_ev": 3.18, "below_conduction_edge_in_hse06_ev": 2.77}, {"from_charge": "−1", "to_charge": "−2", "above_valence_edge_in_hse06_ev": 7.2, "below_conduction_edge_in_hse06_ev": -1.25, "notes_on_hse06": ["Here it lies within the conduction band."]}, {"from_charge": "−2", "to_charge": "−1", "above_valence_edge_in_hse06_ev": 2.72, "below_conduction_edge_in_hse06_ev": 3.23}], "u_by_charge_in_hse06_ev": {"−1": 0.49}, "states_in_hse06": [{"charge": "+2", "unpaired_electrons": 0, "carriers": "on or beside the defect", "lowest_of_the_charges_tried_at_fermi_levels": "below 0.51 eV", "formation_energy_in_r2scan_ev": 2.68, "correction_included_in_hse06_ev": 1.45, "bonds_of_the_added_C": "N at 1.15, Si at 1.89 Å", "other_minima": [{"uncorrected_energy_over_this_in_hse06_ev": 1.08, "unpaired_electrons": 2, "carriers": "some trapped elsewhere in the film"}], "unpaired_electrons_tried_in_either_method": [0, 2], "starts": {"HSE06": 2, "r²SCAN": 26}, "largest_force_ev_per_angstrom": 0.033, "relaxed_positions_of_atoms_that_moved_over_0.15_angstrom": {"N5": [0.46, 5.29, 2.95], "N7": [1.23, 5.17, 0.14], "N8": [6.36, 8.82, 4.18], "N9": [9.84, 4.96, 1.44], "N11": [2.02, 1.52, 2.5], "N12": [7.84, 10.26, 11.16], "N15": [8.45, 1.44, 7.71], "N18": [11.49, 2.12, 4.56], "N19": [7.96, 7.52, 2.86], "O23": [9.02, 9.31, 4.49], "O27": [0.69, 4.42, 5.51], "O28": [4.59, 1.75, 6.3], "O29": [4.88, 10.5, 5.7], "O37": [9.67, 3.96, 3.89], "O38": [0.8, 7.84, 0.27], "O39": [8.67, 1.76, 4.93], "O44": [6.03, 8.91, 1.34], "O45": [10.52, 8.76, 6.45], "O46": [6.19, 0.24, 3.6], "O47": [8.82, 8.17, 0.34], "O48": [11.31, 2.85, 2.04], "O50": [9.94, 3.34, 6.51], "O53": [3.78, 4.01, 7.15], "O56": [10.57, 6.33, 5.25], "O63": [7.34, 10.88, 5.75], "O64": [11.02, 2.26, 8.58], "O65": [5.98, 0.41, 8.09], "O66": [7.35, 1.44, 10.23], "O67": [11.04, 6.42, 10.31], "O69": [9.99, -0.01, 6.18], "Si71": [4.79, 0.32, 6.99], "Si72": [9.22, 7.89, 1.85], "Si73": [10.5, 7.3, 8.98], "Si77": [12.01, 6.45, -0.25], "Si79": [10.76, 4.16, 2.74], "Si82": [9.27, 9.36, 10.93], "Si87": [9.6, 2.71, 7.98], "Si89": [0.32, 1.65, 2.75], "Si93": [2.29, 4.0, 10.61], "Si94": [6.27, 8.0, 2.66], "Si102": [11.26, 7.36, 6.32], "Si104": [8.53, 0.7, 6.18], "Si107": [7.92, 8.14, 4.49], "Si108": [6.15, 10.41, 4.74], "Si110": [9.91, 2.78, 5.0], "C111": [9.69, 6.1, 1.5]}}, {"charge": "+1", "unpaired_electrons": 1, "carriers": "on or beside the defect", "lowest_of_the_charges_tried_at_fermi_levels": "above 0.51 eV and below 1.90 eV", "formation_energy_in_r2scan_ev": 2.5, "correction_included_in_hse06_ev": 0.4, "bonds_of_the_added_C": "N at 1.22, Si at 1.91, Si at 1.95 Å", "atoms_with_most_spin": [{"atom": "N9", "spin": 0.57, "from_the_added_atom_angstrom": 1.2, "bonds": "C at 1.22, Si at 1.73 Å"}, {"atom": "C111", "spin": 0.13}], "other_minima": [{"uncorrected_energy_over_this_in_hse06_ev": 0.14, "unpaired_electrons": 1}], "unpaired_electrons_tried_in_either_method": [1], "starts": {"HSE06": 2, "r²SCAN": 30}, "largest_force_ev_per_angstrom": 0.024, "relaxed_positions_of_atoms_that_moved_over_0.15_angstrom": {"N5": [0.47, 5.27, 2.99], "N9": [9.78, 5.1, 1.58], "N12": [7.84, 10.27, 11.14], "N15": [8.45, 1.42, 7.72], "N18": [11.49, 2.12, 4.58], "N19": [8.01, 7.46, 2.83], "O23": [9.05, 9.28, 4.49], "O27": [0.69, 4.42, 5.55], "O37": [9.67, 3.99, 3.96], "O38": [0.79, 7.85, 0.28], "O39": [8.67, 1.77, 4.95], "O45": [10.56, 8.79, 6.45], "O46": [6.2, 0.22, 3.59], "O47": [8.8, 8.18, 0.34], "O48": [11.23, 2.88, 2.07], "O50": [9.95, 3.33, 6.54], "O56": [10.58, 6.34, 5.26], "O63": [7.36, 10.88, 5.73], "O64": [11.01, 2.23, 8.61], "O66": [7.32, 1.44, 10.22], "O67": [11.04, 6.4, 10.28], "O69": [9.99, -0.01, 6.17], "Si72": [9.29, 7.81, 1.81], "Si73": [10.54, 7.29, 9.0], "Si77": [11.68, 6.42, 0.03], "Si79": [10.7, 4.22, 2.75], "Si82": [9.29, 9.35, 10.93], "Si87": [9.6, 2.69, 8.0], "Si89": [0.29, 1.68, 2.76], "Si94": [6.32, 7.96, 2.63], "Si104": [8.54, 0.69, 6.18], "Si110": [9.92, 2.79, 5.03], "C111": [10.17, 6.21, 1.24]}}, {"charge": "0", "unpaired_electrons": 0, "carriers": "on or beside the defect", "lowest_of_the_charges_tried_at_fermi_levels": "above 1.90 eV and below 4.46 eV", "formation_energy_in_r2scan_ev": 3.84, "bonds_of_the_added_C": "N at 1.27, Si at 1.83, Si at 1.87 Å", "other_minima": [{"uncorrected_energy_over_this_in_hse06_ev": 0.63, "unpaired_electrons": 2}], "unpaired_electrons_tried_in_either_method": [0, 2], "starts": {"HSE06": 2, "r²SCAN": 26}, "largest_force_ev_per_angstrom": 0.024, "relaxed_positions_of_atoms_that_moved_over_0.15_angstrom": {"N5": [0.49, 5.21, 3.02], "N9": [9.69, 5.21, 1.78], "N12": [7.82, 10.33, 11.07], "N14": [1.29, 7.0, 5.45], "N15": [8.46, 1.39, 7.76], "N18": [11.51, 2.04, 4.61], "N19": [7.98, 7.51, 2.8], "O23": [9.02, 9.31, 4.49], "O24": [10.46, 8.77, 2.29], "O27": [0.7, 4.38, 5.58], "O28": [4.59, 1.72, 6.28], "O36": [5.27, 6.74, 2.69], "O37": [9.72, 3.92, 4.0], "O38": [0.81, 7.85, 0.24], "O39": [8.7, 1.71, 4.98], "O44": [6.05, 8.95, 1.33], "O45": [10.54, 8.73, 6.41], "O46": [6.19, 0.23, 3.61], "O47": [8.7, 8.28, 0.32], "O48": [11.22, 2.85, 2.1], "O50": [9.97, 3.27, 6.56], "O56": [10.57, 6.26, 5.3], "O58": [9.85, 8.69, 9.56], "O59": [10.26, 10.39, -0.14], "O63": [7.34, 10.87, 5.77], "O64": [11.02, 2.21, 8.64], "O65": [5.97, 0.41, 8.1], "O66": [7.28, 1.52, 10.25], "O67": [11.04, 6.41, 10.29], "O69": [9.99, -0.07, 6.23], "Si71": [4.8, 0.29, 6.98], "Si72": [9.27, 7.79, 1.74], "Si77": [11.62, 6.4, 0.1], "Si79": [10.65, 4.23, 2.71], "Si82": [9.27, 9.4, 10.9], "Si83": [0.49, 5.69, 4.68], "Si87": [9.61, 2.67, 8.02], "Si89": [0.29, 1.67, 2.76], "Si94": [6.31, 8.0, 2.61], "Si95": [6.4, 9.43, 11.39], "Si102": [11.26, 7.32, 6.33], "Si104": [8.55, 0.66, 6.22], "Si105": [1.17, 2.85, 5.3], "Si107": [7.95, 8.11, 4.42], "Si110": [9.95, 2.73, 5.04], "C111": [10.16, 6.27, 1.27]}}, {"charge": "−1", "unpaired_electrons": 1, "carriers": "on or beside the defect", "lowest_of_the_charges_tried_at_fermi_levels": "above 4.46 eV and below 4.95 eV", "formation_energy_in_r2scan_ev": 7.55, "correction_included_in_hse06_ev": 0.31, "bonds_of_the_added_C": "N at 1.36, Si at 1.77, Si at 1.79 Å", "atoms_with_most_spin": [{"atom": "C111", "spin": 0.49}, {"atom": "N9", "spin": 0.27, "from_the_added_atom_angstrom": 1.4, "bonds": "C at 1.36, Si at 1.61 Å"}], "other_minima": [{"uncorrected_energy_over_this_in_hse06_ev": 1.13, "unpaired_electrons": 1}], "unpaired_electrons_tried_in_either_method": [1, 3], "starts": {"HSE06": 2, "r²SCAN": 24}, "largest_force_ev_per_angstrom": 0.013, "relaxed_positions_of_atoms_that_moved_over_0.15_angstrom": {"N5": [0.47, 5.17, 3.02], "N9": [9.7, 5.01, 1.5], "N12": [7.82, 10.32, 11.08], "N14": [1.28, 7.0, 5.43], "N15": [8.45, 1.4, 7.75], "N18": [11.5, 2.05, 4.63], "N19": [7.98, 7.47, 2.83], "O23": [9.0, 9.32, 4.49], "O24": [10.45, 8.8, 2.31], "O36": [5.25, 6.73, 2.68], "O37": [9.7, 3.94, 3.98], "O38": [0.82, 7.88, 0.17], "O39": [8.69, 1.73, 4.97], "O44": [6.05, 8.94, 1.35], "O45": [10.54, 8.74, 6.4], "O46": [6.17, 0.23, 3.61], "O47": [8.69, 8.3, 0.41], "O48": [11.2, 2.84, 2.12], "O50": [9.94, 3.3, 6.55], "O56": [10.55, 6.27, 5.3], "O59": [10.27, 10.4, -0.13], "O63": [7.32, 10.89, 5.77], "O64": [11.01, 2.21, 8.62], "O65": [5.96, 0.43, 8.09], "O66": [7.28, 1.51, 10.24], "O67": [11.14, 6.36, 10.22], "O68": [3.3, 8.8, 0.36], "O69": [9.98, -0.07, 6.23], "Si72": [9.33, 7.7, 1.78], "Si77": [11.58, 6.42, 0.12], "Si79": [10.57, 4.26, 2.63], "Si82": [9.28, 9.37, 10.96], "Si83": [0.46, 5.68, 4.65], "Si87": [9.6, 2.68, 8.01], "Si89": [0.28, 1.69, 2.78], "Si94": [6.33, 7.97, 2.62], "Si102": [11.27, 7.33, 6.31], "Si104": [8.54, 0.67, 6.21], "Si110": [9.93, 2.76, 5.02], "C111": [10.22, 6.25, 1.28]}}, {"charge": "−2", "unpaired_electrons": 0, "carriers": "on or beside the defect", "lowest_of_the_charges_tried_at_fermi_levels": "above 4.95 eV", "formation_energy_in_r2scan_ev": 11.91, "correction_included_in_hse06_ev": 1.14, "bonds_of_the_added_C": "N at 1.53, Si at 1.84, Si at 1.87, Si at 1.95 Å", "other_minima": [{"uncorrected_energy_over_this_in_hse06_ev": 0.05, "unpaired_electrons": 0}], "unpaired_electrons_tried_in_either_method": [0, 2], "starts": {"HSE06": 2, "r²SCAN": 27}, "largest_force_ev_per_angstrom": 0.027, "relaxed_positions_of_atoms_that_moved_over_0.15_angstrom": {"N1": [2.86, 6.99, 1.96], "N5": [0.79, 4.9, 3.32], "N9": [12.11, 6.97, 2.29], "O24": [10.26, 9.06, 2.34], "O27": [0.69, 4.47, 5.83], "O38": [0.85, 7.93, -0.19], "O68": [3.11, 8.85, 0.44], "Si72": [9.49, 7.68, 1.91], "Si77": [11.66, 6.44, 0.15], "Si79": [10.83, 4.65, 2.72], "Si80": [1.75, 5.67, 2.0], "Si81": [1.76, 8.2, 1.26], "Si97": [11.4, 10.13, 2.72], "C111": [10.79, 6.38, 1.8]}}], "notes_on_the_results": {"warnings": ["HSE06 often shares a hole between two O in silica, as at five of our six sites of Al there, where spin resonance finds it on one."]}}